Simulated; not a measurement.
{"formula": "CaAl2(CO3)2(OH)4·4H2O", "space_group": "P-1", "property": "orbital make-up of the electronic states", "method": {"name": "r²SCAN+rVV10, with Löwdin's projections of the states", "program": "our DFT code", "known_error": "In our tests on 61 crystals, our DFT code and VASP agreed within 0.05 eV on a centre and 1 point on a share nine times in ten, but another choice of orbitals often changes a share by 10 to 60% of itself, and typically moves a centre by 0.1 eV, or by 0.3 for an early metal's d and 0.7 for a metal's p."}, "notes": ["Our DFT code projects the states on free atoms' orbitals, made orthogonal by Löwdin's method, and our own script averages over energy, so counts and shares are approximate.", "A shell's centre is the mean energy of the middle 80% of its filled states, over all its element's atoms, and its marks are the means around their 10% and 90% points. Its count includes its share of the bonds, so a formally empty shell has one too.", "What a shell has below the lowest energy that is counted, as in the 2s bands of N, O and F, is left out, so its count can be short.", "Energies are from the valence-band top, and states are counted down to −12 eV. A shell may have gaps between its marks, so its centre is a mean and needn't be a level. Weight in a distant band can pull a mark far out, and the centre too.", "The shares of the highest filled and the lowest empty state are means over any states that are degenerate with them. Those within 0.3 eV can differ, since a flatter band nearby can outweigh that state.", "The rest of the states lies in shells that aren't named, such as most elements' outer s, or in no orbital, as between the atoms. At the lowest empty state it is so large that the named shells are a poor description. Most metals' empty p shells aren't projected on, so their neighbours' counts and shares take in part of that weight.", "The empty d shell of Ca is projected on for the shares, and not for the counts.", "The d shell of Ca is wide enough to take in part of the neighbours' states, so its weight in the filled states can be too high.", "The remaining notes are on the crystal's structure and ground state.", "The gap in r²SCAN+rVV10 is typically 20 to 30% too narrow, by our tests."], "values": {"filled_shells": {"Al 3p": {"electrons_per_atom": 0.7, "centre_eV": -5.0, "lower_mark_eV": -8.2, "upper_mark_eV": -2.1}, "H 1s": {"electrons_per_atom": 0.4, "centre_eV": -6.55, "lower_mark_eV": -7.7, "upper_mark_eV": -4.0}, "C 2p": {"electrons_per_atom": 1.4, "centre_eV": -5.78, "lower_mark_eV": -7.4, "upper_mark_eV": -4.3}, "O 2p": {"electrons_per_atom": 5.0, "centre_eV": -3.32, "lower_mark_eV": -7.3, "upper_mark_eV": -0.8}}, "shares_within_0.3_eV_of_the_valence_band_top_percent": {"O 2p": 97, "Al 3p": 1, "the rest": 2}, "shares_within_0.3_eV_of_the_conduction_band_bottom_percent": {"C 2p": 41, "O 2p": 27, "Ca 3d": 13, "H 1s": 4, "Al 3p": 2, "the rest": 13}, "shares_of_the_highest_filled_state_percent": {"O 2p": 97, "Al 3p": 1, "the rest": 2}, "shares_of_the_lowest_empty_state_percent": {"H 1s": 33, "O 2p": 2, "Ca 3d": 1, "Al 3p": 1, "C 2p": 1, "the rest": 63}}, "structure": {"cell": {"a": 5.628, "b": 6.351, "c": 14.445, "alpha": 82.28, "beta": 84.13, "gamma": 85.4}, "sites": [["Ca", "2i", 0.1888, 0.391, 0.3956], ["Al", "2i", 0.0553, 0.3051, 0.7986], ["Al", "2i", 0.4472, 0.697, 0.2015], ["H", "2i", 0.0975, 0.9951, 0.3114], ["H", "2i", 0.0931, 0.827, 0.4492], ["H", "2i", 0.1287, 0.909, 0.6315], ["H", "2i", 0.1491, 0.2522, 0.0396], ["H", "2i", 0.1833, 0.0138, 0.1688], ["H", "2i", 0.2188, 0.391, 0.1804], ["H", "2i", 0.2637, 0.5771, 0.8634], ["H", "2i", 0.3027, -0.0046, 0.8612], ["H", "2i", 0.3161, 0.712, 0.4929], ["H", "2i", 0.3653, 0.6942, 0.7196], ["H", "2i", 0.4107, 0.2319, 0.0711], ["H", "2i", 0.4351, 0.9245, 0.7084], ["C", "2i", 0.2415, 0.7393, 0.0272], ["C", "2i", 0.3456, 0.3263, 0.62], ["O", "2i", 0.0274, 0.7258, 0.0693], ["O", "2i", 0.0448, 0.0637, 0.3692], ["O", "2i", 0.1337, 0.3494, 0.6629], ["O", "2i", 0.1428, 0.6992, 0.4912], ["O", "2i", 0.1732, 0.8873, 0.2171], ["O", "2i", 0.2068, 0.4961, 0.2255], ["O", "2i", 0.2403, 0.2299, 0.0947], ["O", "2i", 0.2834, 0.5013, 0.8078], ["O", "2i", 0.2719, 0.7647, 0.9382], ["O", "2i", 0.319, 0.1044, 0.8065], ["O", "2i", 0.3764, 0.2932, 0.5353], ["O", "2i", 0.4316, 0.8067, 0.6714], ["O", "2i", 0.4266, 0.7269, 0.0736], ["O", "2i", 0.469, 0.6594, 0.3347]], "relaxed_in": "r²SCAN+rVV10", "starting_structure": "a calculated one from the Materials Project"}, "ground_state": {"method": "r²SCAN+rVV10", "program": "our DFT code", "energy_above_hull_meV_per_atom": 0, "magnetic_order": "none"}, "run_times": {"this_property": ["Our DFT code, r²SCAN+rVV10 single point with density of states, 2 runs (62 atoms, 60 k-points, 360-point k-mesh for the density of states): 2.2 to 2.6 min each on 16 vCPUs (AMD EPYC).", "Of these, the runs added for the analysis of the shells (methods run: r²SCAN+rVV10) used 42 vCPU-minutes.", "Of these, the runs added for the analysis of the band edges (methods run: r²SCAN+rVV10) used 35 vCPU-minutes.", "A calculation may also rest on runs that weren't added for it."]}}